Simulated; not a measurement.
{"formula": "NaCu5O2(SeO3)2Cl3", "space_group": "Pnma", "property": "relaxed structure and formation energy", "method": {"name": "r²SCAN+U (U = 3 eV on Cu)", "program": "dft", "known_error": "On oxides, oxysalts and halides of mono- and divalent Cu in our tests, each left out of the fit of its elements' energies, it missed measured formation enthalpies by 0.02 eV per atom on average. Its competing phases and elements may have used any of our builds. Put on one zero, their energies agreed within 0.13 meV per atom in nine of ten, but about one magnetic run in fifty ended in another state."}, "notes": ["A learned potential took the relaxation's first steps, and DFT finished it. No distortion of lower symmetry was looked for, except any that an order of spins or orbitals brings, so the crystal may be unstable against one.", "The hull is built from a list of measured and predicted phases of these elements, in the same method. Most of those were relaxed by a learned potential and then loosely by DFT, which in a few left the potential's cell as it was.", "The energies of the metals with a U, and of O₂, F₂ and Cl₂, each have a shift that is fitted to measured formation enthalpies.", "A label such as Cu1 counts that element's sites, in the structure's order.", "Our list of phases has no other structure of this formula, so none was compared.", "In our tests on ten oxides and oxychlorides of divalent Cu, the gap in r²SCAN with a U missed measured ones by 0.4 eV on average, and was from 1.0 too narrow to 0.4 too wide.", "r²SCAN+U can choose the wrong magnetic order, or give one to a crystal that really has none."], "caution": "Some of these results are doubtful; see the notes after them.", "structure": {"cell": {"a": 17.76, "b": 6.447, "c": 10.511}, "sites": [["Na", "4c", 0.094, 0.25, 0.2308], ["Cu", "4c", 0.2809, 0.25, 0.7229], ["Cu", "4c", 0.3663, 0.25, 0.0019], ["Cu", "4c", 0.4008, 0.25, 0.5007], ["Cu", "8d", 0.2375, 0.501, 0.9698], ["Se", "4c", 0.0694, 0.25, 0.9214], ["Se", "4c", 0.1146, 0.25, 0.5833], ["Cl", "4c", 0.2458, 0.25, 0.2236], ["Cl", "4c", 0.4119, 0.25, 0.7471], ["Cl", "4c", 0.4642, 0.25, 0.1334], ["O", "4c", 0.006, 0.25, 0.0435], ["O", "4c", 0.17, 0.25, 0.7123], ["O", "4c", 0.2726, 0.25, 0.9025], ["O", "4c", 0.2956, 0.25, 0.5435], ["O", "8d", 0.1252, 0.0497, 0.9743], ["O", "8d", 0.1511, 0.053, 0.4894]], "relaxed_in": "r²SCAN+U (U = 3 eV on Cu)", "before_relaxation": {"source": "a calculated one from the Materials Project", "space_group": "Pnma", "cell": {"a": 18.072, "b": 6.494, "c": 10.648}, "sites": [["Na", "4c", 0.0944, 0.25, 0.2359], ["Cu", "4c", 0.2802, 0.25, 0.7189], ["Cu", "4c", 0.3665, 0.25, 0.0025], ["Cu", "4c", 0.4023, 0.25, 0.5003], ["Cu", "8d", 0.2366, 0.505, 0.9594], ["Se", "4c", 0.0692, 0.25, 0.9237], ["Se", "4c", 0.1167, 0.25, 0.5834], ["Cl", "4c", 0.245, 0.25, 0.2361], ["Cl", "4c", 0.4098, 0.25, 0.7448], ["Cl", "4c", 0.4629, 0.25, 0.1309], ["O", "4c", 0.0066, 0.25, 0.0463], ["O", "4c", 0.1714, 0.25, 0.7133], ["O", "4c", 0.2745, 0.25, 0.8987], ["O", "4c", 0.2966, 0.25, 0.5403], ["O", "8d", 0.126, 0.0474, 0.9752], ["O", "8d", 0.1532, 0.05, 0.4894]]}}, "values": {"formation_energy_eV_per_atom": -0.983, "energy_above_hull_meV_per_atom": 10, "band_gap_eV": 1.58, "gap_is_direct": false, "least_direct_gap_eV": 1.64, "density_g_per_cm3": 4.05, "volume_Å3_per_atom": 15.84, "magnetic_order": "antiferromagnetic", "kind_of_order_is_decided_in_this_method": true, "net_moment_μB_per_formula_unit": 0.0, "dimensions_of_bonding": 3, "is_polar": false, "nearest_neighbours_Å": {"Se–O": 1.68, "Cu–O": 1.87, "Cu–Cl": 2.22, "Na–O": 2.51, "Na–Cl": 2.7}, "neighbours": {"Na": "5 O (1 at 2.51, 2 at 3.04 and 2 at 3.17 Å) and 4 Cl (1 at 2.70, 1 at 2.71 and 2 at 3.23 Å)", "Cu1": "3 O (1 at 1.89, 1 at 1.90 and 1 at 1.97 Å) and 1 Cl at 2.34 Å [CuO₃Cl square, angles 88 to 95°]", "Cu2": "3 O (1 at 1.96 and 2 at 1.98 Å), 3 Cl (1 at 2.22, 1 at 2.80 and 1 at 3.16 Å) and 2 Cu at 2.82 Å [CuO₃Cl₃ octahedron, uneven bonds, angles 75 to 112°]", "Cu3": "4 O (2 at 1.92 and 2 at 2.01 Å) and 1 Cl at 2.60 Å", "Cu4": "4 O (1 at 1.87, 1 at 1.88 and 2 at 2.02 Å), 6 Cu at 2.82 to 3.24 Å and 2 Cl at 3.06 and 3.12 Å", "Se1 and Se2": "3 O at 1.68 to 1.73 Å [SeO₃ trigonal pyramid]", "Cl1": "1 Na at 2.70 Å and 7 Cu at 3.06 to 3.26 Å", "Cl2": "3 Cu (1 at 2.34, 1 at 2.60 and 1 at 2.80 Å) and 2 Na at 3.23 Å", "Cl3": "1 Cu at 2.22 Å and 1 Na at 2.71 Å", "O1": "1 Se at 1.71 Å, 1 Cu at 1.92 Å (Se–O–Cu 117°) and 1 Na at 2.51 Å", "O2": "1 Se at 1.68 Å and 1 Cu at 1.97 Å (Se–O–Cu 129°)", "O3 and O4": "4 Cu at 1.87 to 1.96 Å", "O5 and O6": "1 Se at 1.72 to 1.73 Å, 2 Cu at 1.98 to 2.02 Å and 1 Na at 3.04 to 3.17 Å"}, "shortest_distances_of_other_pairs_Å": {"Cu–Se": 3.1, "Na–Se": 3.28, "Na–Cu": 3.92}, "lowest_mixture_of_other_formulas": [{"formula": "Na2Cu7O2(SeO3)4Cl4", "space_group": "P-1", "share_of_atoms": 0.816, "formation_energy_eV_per_atom": -1.039}, {"formula": "CuO", "space_group": "C2/c", "share_of_atoms": 0.105, "formation_energy_eV_per_atom": -0.813, "structure_is_from": "the Materials Project"}, {"formula": "CuCl2", "space_group": "C2/m", "share_of_atoms": 0.079, "formation_energy_eV_per_atom": -0.75, "structure_is_from": "the Materials Project"}], "energy_above_that_mixture_meV_per_atom": 10}, "notes_on_the_results": {"notes": ["Through its 4 Cl and 5 O, Na shares a face with 1 Se, edges with 8 Cu and 1 Se, and corners with 2 Na and 5 Cu. Through its 1 to 3 Cl and 3 to 4 O, each Cu shares faces with 0 to 2 Cu, edges with 0 to 2 Na and 1 to 3 Cu, and corners with 0 to 2 Na, 1 to 7 Cu (Cu–O/Cl–Cu 111 to 177°) and 1 to 3 Se. Through its 3 O, Se1 shares a face with 1 Na, and corners with 5 Cu. Through its 3 O, Se2 shares an edge with 1 Na, and corners with 5 Cu.", "The formation energy is relative to bcc Na, Cu's fitted energy, trigonal Se, Cl₂'s fitted energy and O₂'s fitted energy.", "The relaxed crystal is itself among the listed phases, one from the Materials Project, and the Materials Project or the COD lists a sample in its space group.", "Occupations of the d shells' natural orbitals, out of 1 for each spin, with U = 3 eV on Cu: Cu1, majority 1.00 × 2, 0.99 × 2, 0.98 and minority 1.00 × 3, 0.98, 0.37; Cu2, majority 1.00 × 3, 0.99 × 2 and minority 1.00 × 2, 0.99 × 2, 0.36; Cu3, majority 1.00 × 2, 0.99 × 3 and minority 1.00 × 2, 0.99 × 2, 0.33; Cu4, majority 1.00 × 3, 0.99, 0.98 and minority 1.00, 0.99 × 2, 0.98, 0.35.", "The electrons with a U may settle in several states, and this is the lowest that a search found in this cell.", "The band gap is indirect, from a point near k = (0.45, 0.33, 0.5) to the zone-boundary point k = (0.5, 0, 0). The least direct gap lies at Γ. Here k is in the reciprocal axes of the conventional cell."]}, "run_times": {"relaxation_and_ground_state": ["The learned potential PET-MAD, first guess at the structure, which DFT may not use (76 atoms): 17 s on 4 vCPUs (AMD EPYC).", "r²SCAN+U single point, 67 runs (76 atoms): from 32 s (6 k-points, light settings) to 5.3 min (6 k-points, spin-polarised, light settings) on 4 vCPUs, summing to 2.1 h.", "r²SCAN+U single point, 17 runs (76 atoms, spin-polarised): from 24 s (6 k-points, light settings) to 2.2 min (36 k-points) on 16 vCPUs, summing to 12 min.", "r²SCAN+U single point, 13 runs (spin-polarised): from 5 s (76 atoms, 6 k-points, light settings) to 7 s (76 atoms, 36 k-points) on one H100 GPU, summing to 70 s.", "r²SCAN+U search for the lowest filling of the orbitals, 2 runs (76 atoms, 4 k-points, spin-polarised, light settings): 3.6 to 21 min each on 4 vCPUs.", "r²SCAN+U relaxation, 2 runs (76 atoms, 12 k-points, spin-polarised, 6 steps): 9 to 10 s each on one H100 GPU.", "r²SCAN+U relaxation, 2 runs (76 atoms, 12 k-points, spin-polarised, 6 steps): 77 s to 1.8 min each on 16 vCPUs.", "r²SCAN+U single point with band energies (76 atoms, 36 k-points, bands at 33 k-points, spin-polarised): 9 s on one H100 GPU.", "r²SCAN+U single point with band energies, 2 runs (76 atoms, 36 k-points, spin-polarised): 3.1 min (bands at 30 k-points) and 4.2 min (bands at 15 k-points) on 16 vCPUs.", "Together these used 16 vCPU-hours and 97 s of an H100."]}}